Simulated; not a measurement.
{"formula": "LiEu(SO4)2", "space_group": "P-4n2", "property": "infrared spectrum", "method": {"name": "r²SCAN, from the harmonic vibrations at Γ and the Born charges, with those charges from Berry phases, and with the electronic permittivity in HSE06", "program": "dft", "known_error": "In our tests of r²SCAN on 200 measured infrared and Raman lines of 41 crystals, half of the frequencies were within 1.6% and nine in ten within 7%, soft ones worst, but no intensity was compared with a measurement; none of those tests was on a magnet."}, "notes": ["In our tests HSE06's electronic permittivity was 5% below the measured one in MnO, but 20 and 51% above it in two compounds of Eu.", "By symmetry, the optical modes are 7A1 + 7B1, seen in Raman spectra alone; 9B2 + 18E, seen in both Raman and infrared spectra; and 10A2, seen in neither.", "Only a few kinds of bond are examined in naming a mode's motion, so it may also stretch others.", "The magnetic order has less symmetry than the atoms, and the modes are averaged over its domains, so any splitting that it causes is left out.", "The lines are at their harmonic, transverse frequencies, and a negative one is imaginary. Stability away from Γ wasn't calculated. Intensities are areas, averaged over directions and for a mole of the formula as it's written. A relative one has the largest as 100, and is null where symmetry forbids the line. Brackets give the direction of the field that is absorbed. Only the main shares of the kinetic energy are given.", "The remaining notes are on the crystal's structure and ground state.", "r²SCAN puts Eu's filled 4f levels too high, which narrows the gap of a compound of divalent Eu or closes it, and its volume can be 5% too small. It also binds trivalent Eu too weakly, by about 0.6 eV for each Eu atom beyond its usual error, in our test against measurement.", "Beside the open 4f shell of trivalent Ce, Eu or Yb, the gap in r²SCAN usually opens at the 4f levels, and was 4 to 8 times too narrow in our tests on five oxides.", "r²SCAN can choose the wrong magnetic order, or give one to a crystal that really has none."], "caution": "Some of these results are doubtful; see the notes after them.", "structure": {"cell": {"a": 7.599, "c": 6.142}, "sites": [["Li", "2c", 0, 0.5, 0.25], ["Eu", "2d", 0, 0.5, 0.75], ["S", "4f", 0.2214, 0.2786, 0.25], ["O", "8i", 0.0949, 0.798, 0.678], ["O", "8i", 0.097, 0.3248, 0.0702]], "relaxed_in": "r²SCAN", "starting_structure": "a measured one from the Crystallography Open Database"}, "values": {"infrared_active_lines": 27, "strongest_line_cm-1": null, "as_calculated_for_the_unstable_structure": {"strongest_line_cm-1": 1115, "its_intensity_km_per_mol": 2674, "total_intensity_km_per_mol": 9063, "highest_polar_longitudinal_frequency_cm-1": 1228, "lines": [{"frequency_cm-1": -127, "symmetry": "E (⊥ c)", "relative_intensity": 0, "raman_active": true, "kinetic_energy": "Li 74%, O 22%"}, {"frequency_cm-1": 63, "symmetry": "A2", "relative_intensity": null, "raman_active": false, "kinetic_energy": "Eu 74%, O 17%"}, {"frequency_cm-1": 70, "symmetry": "B2 (∥ c)", "relative_intensity": 0, "raman_active": true, "kinetic_energy": "O 65%, S 35%", "motion": "shifts SO₄ groups"}, {"frequency_cm-1": 96, "symmetry": "E (⊥ c)", "relative_intensity": 2, "raman_active": true, "kinetic_energy": "Eu 64%, O 29%"}, {"frequency_cm-1": 100, "symmetry": "E (⊥ c)", "relative_intensity": 0, "raman_active": true, "kinetic_energy": "O 81%", "motion": "turns SO₄ groups"}, {"frequency_cm-1": 104, "symmetry": "A2", "relative_intensity": null, "raman_active": false, "kinetic_energy": "O 62%, S 38%", "motion": "shifts SO₄ groups"}, {"frequency_cm-1": 106, "symmetry": "A1", "relative_intensity": null, "raman_active": true, "kinetic_energy": "O 100%", "motion": "turns SO₄ groups"}, {"frequency_cm-1": 119, "symmetry": "E (⊥ c)", "relative_intensity": 1, "raman_active": true, "kinetic_energy": "O 52%, S 30%, Eu 18%", "motion": "shifts SO₄ groups"}, {"frequency_cm-1": 139, "symmetry": "B2 (∥ c)", "relative_intensity": 9, "raman_active": true, "kinetic_energy": "Eu 48%, O 39%"}, {"frequency_cm-1": 146, "symmetry": "B1", "relative_intensity": null, "raman_active": true, "kinetic_energy": "O 98%", "motion": "turns SO₄ groups"}, {"frequency_cm-1": 152, "symmetry": "E (⊥ c)", "relative_intensity": 0, "raman_active": true, "kinetic_energy": "O 82%, S 18%"}, {"frequency_cm-1": 154, "symmetry": "A2", "relative_intensity": null, "raman_active": false, "kinetic_energy": "O 62%, S 27%", "motion": "shifts SO₄ groups"}, {"frequency_cm-1": 204, "symmetry": "E (⊥ c)", "relative_intensity": 12, "raman_active": true, "kinetic_energy": "Eu 54%, O 34%", "motion": "stretches Eu–O"}, {"frequency_cm-1": 209, "symmetry": "A2", "relative_intensity": null, "raman_active": false, "kinetic_energy": "O 77%, Eu 15%", "motion": "turns SO₄ groups"}, {"frequency_cm-1": 209, "symmetry": "B2 (∥ c)", "relative_intensity": 0, "raman_active": true, "kinetic_energy": "O 83%", "motion": "turns SO₄ groups"}, {"frequency_cm-1": 216, "symmetry": "B2 (∥ c)", "relative_intensity": 0, "raman_active": true, "kinetic_energy": "O 95%", "motion": "turns SO₄ groups"}, {"frequency_cm-1": 233, "symmetry": "A1", "relative_intensity": null, "raman_active": true, "kinetic_energy": "O 72%, S 28%", "motion": "shifts SO₄ groups"}, {"frequency_cm-1": 239, "symmetry": "A2", "relative_intensity": null, "raman_active": false, "kinetic_energy": "O 98%", "motion": "turns SO₄ groups"}, {"frequency_cm-1": 244, "symmetry": "E (⊥ c)", "relative_intensity": 0, "raman_active": true, "kinetic_energy": "O 88%", "motion": "turns SO₄ groups"}, {"frequency_cm-1": 259, "symmetry": "B1", "relative_intensity": null, "raman_active": true, "kinetic_energy": "O 68%, S 32%", "motion": "shifts SO₄ groups"}, {"frequency_cm-1": 293, "symmetry": "E (⊥ c)", "relative_intensity": 0, "raman_active": true, "kinetic_energy": "O 71%, Li 22%", "motion": "turns SO₄ groups"}, {"frequency_cm-1": 386, "symmetry": "B1", "relative_intensity": null, "raman_active": true, "kinetic_energy": "O 100%", "motion": "bends SO₄ groups"}, {"frequency_cm-1": 388, "symmetry": "E (⊥ c)", "relative_intensity": 0, "raman_active": true, "kinetic_energy": "O 100%", "motion": "bends SO₄ groups"}, {"frequency_cm-1": 399, "symmetry": "A1", "relative_intensity": null, "raman_active": true, "kinetic_energy": "O 100%", "motion": "bends SO₄ groups"}, {"frequency_cm-1": 496, "symmetry": "E (⊥ c)", "relative_intensity": 12, "raman_active": true, "kinetic_energy": "O 92%", "motion": "bends SO₄ groups"}, {"frequency_cm-1": 509, "symmetry": "A2", "relative_intensity": null, "raman_active": false, "kinetic_energy": "Li 60%, O 26%"}, {"frequency_cm-1": 517, "symmetry": "B2 (∥ c)", "relative_intensity": 0, "raman_active": true, "kinetic_energy": "Li 59%, O 25%, S 16%"}, {"frequency_cm-1": 534, "symmetry": "A1", "relative_intensity": null, "raman_active": true, "kinetic_energy": "O 100%", "motion": "bends SO₄ groups"}, {"frequency_cm-1": 537, "symmetry": "B1", "relative_intensity": null, "raman_active": true, "kinetic_energy": "O 100%", "motion": "bends SO₄ groups"}, {"frequency_cm-1": 587, "symmetry": "E (⊥ c)", "relative_intensity": 4, "raman_active": true, "kinetic_energy": "O 81%, S 18%", "motion": "bends SO₄ groups"}, {"frequency_cm-1": 588, "symmetry": "B2 (∥ c)", "relative_intensity": 0, "raman_active": true, "kinetic_energy": "O 81%, S 19%", "motion": "bends SO₄ groups"}, {"frequency_cm-1": 590, "symmetry": "E (⊥ c)", "relative_intensity": 2, "raman_active": true, "kinetic_energy": "O 78%, S 21%", "motion": "bends SO₄ groups"}, {"frequency_cm-1": 591, "symmetry": "A2", "relative_intensity": null, "raman_active": false, "kinetic_energy": "O 84%, S 16%", "motion": "bends SO₄ groups"}, {"frequency_cm-1": 619, "symmetry": "B2 (∥ c)", "relative_intensity": 3, "raman_active": true, "kinetic_energy": "O 61%, Li 28%", "motion": "bends SO₄ groups"}, {"frequency_cm-1": 624, "symmetry": "A2", "relative_intensity": null, "raman_active": false, "kinetic_energy": "O 63%, Li 28%", "motion": "bends SO₄ groups"}, {"frequency_cm-1": 635, "symmetry": "E (⊥ c)", "relative_intensity": 37, "raman_active": true, "kinetic_energy": "O 71%, S 26%", "motion": "bends SO₄ groups"}, {"frequency_cm-1": 656, "symmetry": "A1", "relative_intensity": null, "raman_active": true, "kinetic_energy": "O 74%, S 26%", "motion": "bends SO₄ groups"}, {"frequency_cm-1": 669, "symmetry": "B1", "relative_intensity": null, "raman_active": true, "kinetic_energy": "O 81%, S 19%", "motion": "bends SO₄ groups"}, {"frequency_cm-1": 736, "symmetry": "E (⊥ c)", "relative_intensity": 12, "raman_active": true, "kinetic_energy": "Li 83%, O 16%"}, {"frequency_cm-1": 967, "symmetry": "E (⊥ c)", "relative_intensity": 25, "raman_active": true, "kinetic_energy": "O 97%", "motion": "stretches S–O symmetrically"}, {"frequency_cm-1": 973, "symmetry": "A1", "relative_intensity": null, "raman_active": true, "kinetic_energy": "O 98%", "motion": "stretches S–O symmetrically"}, {"frequency_cm-1": 979, "symmetry": "B1", "relative_intensity": null, "raman_active": true, "kinetic_energy": "O 100%", "motion": "stretches S–O symmetrically"}, {"frequency_cm-1": 1022, "symmetry": "E (⊥ c)", "relative_intensity": 7, "raman_active": true, "kinetic_energy": "O 57%, S 43%", "motion": "stretches S–O antisymmetrically"}, {"frequency_cm-1": 1035, "symmetry": "B2 (∥ c)", "relative_intensity": 74, "raman_active": true, "kinetic_energy": "O 56%, S 42%", "motion": "stretches S–O antisymmetrically"}, {"frequency_cm-1": 1060, "symmetry": "A2", "relative_intensity": null, "raman_active": false, "kinetic_energy": "O 55%, S 44%", "motion": "stretches S–O antisymmetrically"}, {"frequency_cm-1": 1110, "symmetry": "B2 (∥ c)", "relative_intensity": 4, "raman_active": true, "kinetic_energy": "O 58%, S 42%", "motion": "stretches S–O antisymmetrically"}, {"frequency_cm-1": 1115, "symmetry": "E (⊥ c)", "relative_intensity": 100, "raman_active": true, "kinetic_energy": "O 57%, S 42%", "motion": "stretches S–O antisymmetrically"}, {"frequency_cm-1": 1124, "symmetry": "A1", "relative_intensity": null, "raman_active": true, "kinetic_energy": "O 56%, S 44%", "motion": "stretches S–O antisymmetrically"}, {"frequency_cm-1": 1134, "symmetry": "A2", "relative_intensity": null, "raman_active": false, "kinetic_energy": "O 57%, S 43%", "motion": "stretches S–O antisymmetrically"}, {"frequency_cm-1": 1139, "symmetry": "E (⊥ c)", "relative_intensity": 30, "raman_active": true, "kinetic_energy": "O 55%, S 43%", "motion": "stretches S–O antisymmetrically"}, {"frequency_cm-1": 1214, "symmetry": "B1", "relative_intensity": null, "raman_active": true, "kinetic_energy": "O 53%, S 47%", "motion": "stretches S–O antisymmetrically"}]}}, "ground_state": {"method": "r²SCAN", "program": "dft", "energy_above_hull_meV_per_atom": 128, "magnetic_order": "ferromagnetic", "kind_of_order_is_decided_in_this_method": false}, "notes_on_the_results": {"notes": ["No line or strength counts as a value, since the structure is unstable.", "The Born charges, as means over directions and each element's atoms, are 0.95 for Li, 3.58 for Eu, 3.98 for S and −1.56 for O. A line's dipole needn't follow from the mean Born charges, since their principal values run from 0.57 to 1.47 for Li, from 2.28 to 6.07 for S and from −3.39 to −0.65 for O.", "An imaginary frequency means that in r²SCAN the crystal would distort along that vibration. Moving the atoms along the vibration at 127i cm⁻¹ would lower the space group to Pc or C2, or further, depending on how its components are combined.", "The remaining notes are on the crystal's structure and ground state.", "Its volume ends 9% larger than in the measured structure from which it began, which is beyond the usual error.", "The crystal's relaxation began in space group Pnn2 with 24 atoms in the primitive cell, and ended within 0.03 Å of the higher symmetry of space group P-4n2.", "Its Eu has a moment of about 6 μB, which marks it as trivalent, or nearly so. The real trivalent ion has no moment in its ground state, since its orbital moment, which is left out here, cancels its spin. r²SCAN also puts its one empty majority-spin 4f level at or just above the Fermi level, which closes any real gap or makes it far too narrow.", "The magnetic order is undecided, since the lowest states are too close to rank with confidence.", "The gap depends on the order: in r²SCAN and on the same k-points, another state, with opposed spins and no net moment, has a gap that is 0.06 eV wider."]}, "run_times": {"this_property": ["r²SCAN finite-difference Γ-point phonons with their ground state (24 atoms, 120 k-points, spin-polarised): 10 min on 16 vCPUs (AMD EPYC).", "r²SCAN single point with Berry-phase polarisation, 37 runs (24 atoms, 150 k-points, spin-polarised): 15 s to 2.0 min each on 16 vCPUs, summing to 38 min.", "HSE06 single point (24 atoms, 24 k-points, spin-polarised): 58 s on 16 vCPUs (Intel Xeon).", "HSE06 DFPT permittivity and Born charges with their ground state (24 atoms, 24 k-points, further k-points of its own for the field's response, spin-polarised): 8.2 min on 32 vCPUs (Intel Xeon).", "Together these used 18 vCPU-hours."]}}